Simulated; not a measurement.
{"formula": "ZnMnGa4Se8", "space_group": "C2", "property": "band gap", "method": {"name": "HSE06, without phonons or spin–orbit coupling", "program": "dft", "known_error": "In our tests on eight chalcogenides of divalent manganese, HSE06 missed the measured gap by 0.3 eV on average, and was about 1 eV too narrow in the one oxide."}, "notes": ["Whether the gap is direct is judged in the zone of the magnetic cell, which is twice as large as the crystal's primitive cell and folds its bands.", "Excitations within a partly filled d shell can absorb light far below this gap.", "The remaining notes are on the crystal's structure and ground state.", "r²SCAN+rVV10 can choose the wrong magnetic order, or give one to a crystal that really has none."], "values": {"band_gap_eV": 2.59, "gap_type": "direct", "least_direct_gap_eV": 2.59}, "structure": {"cell": {"a": 7.892, "b": 10.853, "c": 7.894, "beta": 90.03}, "sites": [["Zn", "2a", 0, 0, 0], ["Mn", "2b", 0, 0.4986, 0.5], ["Ga", "2a", 0, 0.4984, 0], ["Ga", "2b", 0, 0.0002, 0.5], ["Ga", "4c", 0.2497, 0.2494, 0.7533], ["Se", "4c", 0.0103, 0.8673, 0.7467], ["Se", "4c", 0.0125, 0.3633, 0.2413], ["Se", "4c", 0.2425, 0.1354, 0.4904], ["Se", "4c", 0.2455, 0.6313, 0.9871]], "relaxed_in": "r²SCAN+rVV10", "starting_structure": "a calculated one from the Alexandria database"}, "ground_state": {"method": "r²SCAN+rVV10", "program": "dft", "energy_above_hull_meV_per_atom": 1, "band_gap_eV": 1.98, "magnetic_order": "antiferromagnetic"}, "run_times": {"this_property": ["HSE06 single point with band energies (28 atoms, 12 k-points, bands at 7 k-points, spin-polarised): 3.0 min on 32 vCPUs (AMD EPYC)."]}}